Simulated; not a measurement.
{"formula": "BaZn(SeO3)2", "space_group": "P2_1/c", "property": "relaxed structure and formation energy", "method": {"name": "r²SCAN", "program": "dft", "known_error": "On oxides and halides in our tests, it missed measured formation enthalpies by 0.07 eV per atom and volumes by 1% on average. Its competing phases and elements may have used any of our builds. Put on one zero, their energies agreed within 0.13 meV per atom in nine of ten, but about one magnetic run in fifty ended in another state."}, "notes": ["A learned potential took the relaxation's first steps, and DFT finished it. No distortion of lower symmetry was looked for, except any that an order of spins or orbitals brings, so the crystal may be unstable against one.", "The hull is built from a list of measured and predicted phases of these elements, in the same method. Most of those were relaxed by a learned potential and then loosely by DFT, which in a few left the potential's cell as it was.", "A label such as Se1 counts that element's sites, in the structure's order.", "The formation energy is relative to bcc Ba, hcp Zn, trigonal Se and O₂ molecules.", "The relaxed crystal is itself among the listed phases, one from the Materials Project.", "The gap in r²SCAN is typically 20 to 30% too narrow, by our tests."], "caution": "Some of these results are doubtful; see the notes after them.", "structure": {"cell": {"a": 5.552, "b": 16.6, "c": 8.53, "beta": 123.26}, "sites": [["Ba", "4e", 0.0237, 0.2186, 0.1482], ["Zn", "4e", 0.2616, 0.0806, 0.9044], ["Se", "4e", 0.2852, 0.5661, 0.1701], ["Se", "4e", 0.4508, 0.6326, 0.8362], ["O", "4e", 0.0849, 0.6491, 0.6904], ["O", "4e", 0.1079, 0.6533, 0.1036], ["O", "4e", 0.191, 0.5298, 0.3184], ["O", "4e", 0.3667, 0.0928, 0.1638], ["O", "4e", 0.4548, 0.2179, 0.5408], ["O", "4e", 0.4563, 0.1521, 0.8225]], "relaxed_in": "r²SCAN", "before_relaxation": {"source": "a calculated one from the Materials Project", "space_group": "P2_1/c", "cell": {"a": 5.654, "b": 16.78, "c": 8.696, "beta": 123.3}, "sites": [["Ba", "4e", 0.0158, 0.2176, 0.1498], ["Zn", "4e", 0.2553, 0.0789, 0.9055], ["Se", "4e", 0.2925, 0.5659, 0.1702], ["Se", "4e", 0.4565, 0.6321, 0.834], ["O", "4e", 0.0907, 0.6485, 0.6893], ["O", "4e", 0.1245, 0.6549, 0.1045], ["O", "4e", 0.1927, 0.5316, 0.3162], ["O", "4e", 0.3567, 0.0895, 0.1634], ["O", "4e", 0.4471, 0.2175, 0.5426], ["O", "4e", 0.4495, 0.1514, 0.8234]]}}, "values": {"formation_energy_eV_per_atom": -1.631, "energy_above_hull_meV_per_atom": 0, "cohesive_energy_eV_per_atom": 4.19, "band_gap_eV": 4.28, "gap_is_direct": false, "least_direct_gap_eV": 4.38, "density_g_per_cm3": 4.61, "volume_Å3_per_atom": 16.43, "magnetic_order": "none", "dimensions_of_bonding": 3, "is_polar": false, "nearest_neighbours_Å": {"Se–O": 1.67, "Zn–O": 1.93, "Ba–O": 2.78}, "neighbours": {"Ba": "11 O at 2.78 to 3.42 Å", "Zn": "5 O (4 at 1.93 to 1.99 and 1 at 2.77 Å)", "Se1 and Se2": "3 O at 1.67 to 1.73 Å [SeO₃ trigonal pyramid]", "O1 and O6": "1 Se at 1.72 to 1.73 Å, 1 Zn at 1.97 to 1.99 Å (Se–O–Zn 129 to 134°) and 2 Ba at 2.83 to 3.04 Å", "O2": "1 Se at 1.67 Å and 2 Ba at 2.81 and 2.82 Å", "O3": "1 Se at 1.72 Å, 2 Zn at 1.93 and 2.77 Å and 1 Ba at 3.42 Å", "O4": "1 Se at 1.71 Å, 1 Zn at 1.96 Å (Se–O–Zn 114°) and 1 Ba at 2.78 Å", "O5": "1 Se at 1.67 Å and 3 Ba (1 at 2.86, 1 at 2.96 and 1 at 3.18 Å)"}, "shortest_distances_of_other_pairs_Å": {"Zn–Se": 3.09, "Zn–Zn": 3.48, "Ba–Se": 3.67, "Ba–Zn": 3.79}, "lowest_mixture_of_other_formulas": [{"formula": "BaSeO3", "space_group": "P2_1/m", "share_of_atoms": 0.5, "formation_energy_eV_per_atom": -2.066, "structure_is_from": "the Materials Project"}, {"formula": "ZnSeO3", "space_group": "Pbca", "share_of_atoms": 0.5, "formation_energy_eV_per_atom": -1.193, "structure_is_from": "the Materials Project"}], "energy_above_that_mixture_meV_per_atom": -1}, "measured": ["Measured on BaZn(SeO3)2 (monoclinic): optical gap 3.8 eV.", "Measured on BaZn(SeO3)2 (phase not stated): optical gap 3.8 eV (monoclinic)."], "notes_on_the_results": {"notes": ["Through its 11 O, Ba shares faces with 2 Ba, edges with 2 Ba, 3 Zn and 4 Se, and corners with 2 Ba, 1 Zn and 3 Se. Through its 5 O, Zn shares edges with 3 Ba, 1 Zn and 1 Se, and corners with 1 Ba and 3 Se. Through its 3 O, Se1 shares edges with 1 Ba and 1 Zn, and corners with 2 Ba and 1 Zn. Through its 3 O, Se2 shares edges with 3 Ba, and corners with 1 Ba and 2 Zn.", "Learned potentials relaxed some other structures of this formula and put them higher, and DFT didn't calculate them, so one may still be lower.", "No moments survive from a start with parallel spins.", "The band gap is indirect, from a point near k = (0.41, 0.08, −0.36) to a point near k = (0.26, 0, −0.6). The least direct gap lies at a point near k = (0.29, 0, −0.57). Here k is in the reciprocal axes of the conventional cell."]}, "run_times": {"relaxation_and_ground_state": ["The learned potential PET-MAD, first guess at the structure, which DFT may not use (40 atoms): 19 s on 4 vCPUs (AMD EPYC).", "r²SCAN single point, 2 runs (40 atoms): 19 s (16 k-points, spin-polarised) and 21 s (72 k-points) on 16 vCPUs (AMD EPYC).", "r²SCAN relaxation (40 atoms, 16 k-points, 7 steps): 25 s on 16 vCPUs (AMD EPYC).", "r²SCAN single point with band energies, 3 runs (40 atoms, 16 k-points): from 12 s (bands at 10 k-points) to 30 s (bands at 57 k-points) on 16 vCPUs (AMD EPYC), summing to 56 s.", "Together these used 34 vCPU-minutes."]}}